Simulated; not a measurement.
{"fragment": "CH4", "formula": "CH4", "face": "Rh(211)", "about": "Part of a network of reactions for the thermal atomic layer deposition of Rh on itself. The slab was cut from the crystal at rev-vdW-DF2's lattice (a = 3.811 Å), and is 8.4 Å thick, with its lowest 50% of atoms held. It has (111) terraces three atoms wide, between (100) steps. In rev-vdW-DF2's tests of this slab with Cl, CO and an adatom, a finer k-mesh than the energies' moved an energy of adsorption by up to 0.02 eV (1.3%), a wider cell (where the site was the same) by 0.006 eV (0.4%), and more held layers by 0.03 eV (1.7%), where the percentages are of those energies' mean size. The clean slab has no moment in rev-vdW-DF2, but r²SCAN+rVV10 has a magnetic state that is 2 meV an atom lower, which isn't used.", "method": "Plane-wave PAW DFT. rev-vdW-DF2 made the structures and vibrations, from starts that learned potentials proposed, and r²SCAN+rVV10, optB88-vdW and RPBE are single points on those structures. optB88-vdW is close kin to rev-vdW-DF2, so their agreement shows little, and RPBE has no dispersion, so it binds large fragments too weakly. A star marks what is adsorbed. Each fragment is alone in its cell on a clean face, where a film that grows is crowded and rough. Energies are electronic, with no zero-point energy unless they say so. The slab is Rh72, with its lowest 36 atoms held, in a cell of 1.07 nm² by 25 Å, with a dipole correction. Its k-mesh is 2×2 shifted for structures and 3×3 for energies, which are extrapolated from a Gaussian smearing of 0.2 eV. Each energy had a search for lower electronic states. rev-vdW-DF2's also tested for a magnet, and the other methods have spin only where it found one. Free molecules and solids were relaxed in rev-vdW-DF2 too, in cells and meshes of their own, and each method has one cutoff for them and the slab. Atoms count as bonded within 1.22 times the sum of their covalent radii plus 0.1 Å, and hollows of different stacking aren't told apart. Wavenumbers are with the slab held still, so by the reduced mass the stretch of a bond to one of its atoms is too low, by up to about half where that atom is much the lighter.", "search": "The learned potential PET-MAD relaxed 32 starts, which were made by docking it at random sites. It then tried 16 changes to the lowest. Another learned potential relaxed 96 more starts. DFT relaxed 5 of the proposed structures.", "known_errors": ["Against 9 binding energies of H, O and small molecules on Ru, Rh and Ir, derived from measurements, the mean absolute error was 0.33 eV (29% of the mean size) in rev-vdW-DF2, 0.49 (43%) in r²SCAN+rVV10, 0.33 (29%) in optB88-vdW and 0.29 (25%) in RPBE. In rev-vdW-DF2, all of them were too strong. RPBE's error is mostly that of NH₃ and two alkanes, which it binds too weakly or not at all. In rev-vdW-DF2, 7 differences between them of over 0.2 eV (0.61 on average) were 25% off, and 100% had the right sign. So rev-vdW-DF2 missed our pass mark (0.2 eV and 25%, with differences under 50% off and 85% right in sign). Trends between faces are barely tested. No measured case had a halogen, a precursor or a large ligand, or was on Mo or a compound.", "A random 75 early fragments were searched again, about three times as hard and from another seed. In rev-vdW-DF2 that found a state over 0.1 eV lower (3% of a mean formation energy) in 6 of them, by at most 0.8 eV. The larger ones among them had had about 50 to 65 starts on PET-MAD, where later ones have 112."], "adsorption_energy_eV": {"reaction": "CH4(g) → CH4*", "rev-vdW-DF2": -0.24, "r²SCAN+rVV10": -0.36, "optB88-vdW": -0.25, "RPBE": 0.14, "range": "0.50 eV, 202% of their mean size (0.12 eV without RPBE)", "signs": "differ, but only by RPBE's"}, "desorption": {"about": "Whole, by detailed balance with an ideal gas, assuming that every collision sticks with no barrier, on 15 sites a nm². It may react sooner. The adsorbate's atoms vibrate harmonically on a rigid slab, with imaginary modes and those under 50 cm⁻¹ raised to that, which understates the entropy of what is loosely bound.", "°C": [200, 300, 400], "rev-vdW-DF2_zero_point_change_on_adsorbing_eV": 0.01, "free_energy_of_adsorption_at_10_Pa_eV": {"rev-vdW-DF2": [0.65, 0.83, 1.0], "r²SCAN+rVV10": [0.52, 0.7, 0.87], "optB88-vdW": [0.64, 0.81, 0.99]}, "log10_rate_constant_per_s": {"rev-vdW-DF2": [11.2, 11.5, 11.7], "r²SCAN+rVV10": [9.9, 10.4, 10.8], "optB88-vdW": [11.1, 11.4, 11.6], "range": [1.3, 1.1, 0.9]}, "unbound_at_this_structure_or_too_weakly_bound_for_a_rate_in": ["RPBE"]}, "in_rev-vdW-DF2": {"bonded": "no bond to the slab", "bonds_to_the_slab_Å": "none, and the nearest contact is 2.11 Å", "own_bonds_Å": {"C1–H2": 1.1, "C1–H3": 1.11, "C1–H4": 1.12, "C1–H5": 1.1}, "bader_charge_e": 0.03, "bader_charges_e": {"C1": -0.06, "H2": 0.03, "H3": 0.03, "H4": -0.0, "H5": 0.03}, "work_function_eV": {"clean": 5.15, "with_it": 4.74}, "largest_move_of_a_slab_atom_Å": 0.04, "wavenumbers_cm-1": "26 52 88 141 198 231 1182 1279 1313 1455 1499 2736 2909 3012 3070", "structure_Å": "C1 0.00 0.00 2.60; H2 0.75 -0.51 3.22; H3 0.52 0.68 1.91; H4 -0.60 -0.79 2.09; H5 -0.69 0.59 3.21"}, "run_times": ["a search for a fragment's poses with the learned potential PET-MAD (77 atoms): 139 s on 16 vCPUs (Intel Xeon).", "relaxations with a learned potential, and not DFT (77 atoms): 23 s on one shared H100.", "rev-vdW-DF2 relaxation of a slab, 6 runs (72 to 77 atoms): 34 to 459 s each on 16 vCPUs (AMD EPYC, Intel Xeon).", "rev-vdW-DF2 single point on a slab, with a search for lower electronic states, 3 runs (72 to 77 atoms): 25 to 363 s each on 16 vCPUs (AMD EPYC).", "r²SCAN+rVV10 single point on a slab, with a search for lower electronic states, 2 runs (72 to 77 atoms): 122 to 523 s each on 16 vCPUs (AMD EPYC, Intel Xeon).", "optB88-vdW single point on a slab, with a search for lower electronic states, 2 runs (72 to 77 atoms): 38 to 195 s each on 16 vCPUs (AMD EPYC, Intel Xeon).", "RPBE single point on a slab, with a search for lower electronic states, 2 runs (72 to 77 atoms): 29 to 117 s each on 16 vCPUs (AMD EPYC, Intel Xeon).", "rev-vdW-DF2 force constants of an adsorbate by finite differences in the DFT code (77 atoms): 494 s on 16 vCPUs (AMD EPYC)."]}